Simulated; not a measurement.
{"formula": "Ti3NbZn", "space_group": "C2/m", "property": "orbital make-up of the electronic states", "method": {"name": "r²SCAN, with Löwdin's projections of the states", "program": "our DFT code", "known_error": "In our tests on 61 crystals, our DFT code and VASP agreed within 0.05 eV on a centre and 1 point on a share nine times in ten, but another choice of orbitals often changes a share by 10 to 60% of itself, and typically moves a centre by 0.1 eV, or by 0.3 for an early metal's d and 0.7 for a metal's p."}, "notes": ["Our DFT code projects the states on free atoms' orbitals, made orthogonal by Löwdin's method, and our own script averages over energy, so counts and shares are approximate.", "A shell's centre is the mean energy of the middle 80% of its filled states, over all its element's atoms, and its marks are the means around their 10% and 90% points. Its count includes its share of the bonds, so a formally empty shell has one too.", "In our tests against measurement (in arXiv:1505.05245 and arXiv:2007.11150), r²SCAN put the d states of Zn and Cd 1.6 to 3.2 eV too high.", "Energies are from the Fermi level, and states are counted down to −17 eV. A shell may have gaps between its marks, so its centre is a mean and needn't be a level. Weight in a distant band can pull a mark far out, and the centre too.", "Densities of states are of both spins, and are converged to about 5%, except beside narrow peaks and in dips. Those at the Fermi level are averaged over about 0.1 eV, so beside a steep edge they take in its tail.", "The rest of the states lies in shells that aren't named, such as most elements' outer s, or in no orbital, as between the atoms. Most metals' empty p shells aren't projected on, so their neighbours' counts and shares take in part of that weight.", "The remaining notes are on the crystal's structure and ground state.", "r²SCAN can give a metal moments that are too large, or that the real one lacks, and can choose the wrong order."], "structure": {"cell": {"a": 9.883, "b": 4.643, "c": 7.713, "beta": 108.33}, "sites": [["Ti", "4i", 0.0511, 0, 0.3484], ["Ti", "4i", 0.2516, 0, 0.7552], ["Ti", "4i", 0.4323, 0, 0.1394], ["Nb", "4i", 0.3553, 0, 0.4499], ["Zn", "4i", 0.1358, 0, 0.0506]], "relaxed_in": "r²SCAN", "starting_structure": "a calculated one from the Alexandria database"}, "values": {"filled_shells": {"Ti 3d": {"electrons_per_atom": 3.0, "centre_eV": -1.17, "lower_mark_eV": -2.9, "upper_mark_eV": -0.3}, "Nb 4d": {"electrons_per_atom": 4.6, "centre_eV": -1.49, "lower_mark_eV": -2.8, "upper_mark_eV": -0.4}, "Zn 3d": {"electrons_per_atom": 9.9, "centre_eV": -7.16, "lower_mark_eV": -7.4, "upper_mark_eV": -6.9}}, "states_at_the_fermi_level_per_eV_per_atom": 0.91, "mean_states_per_eV_per_atom_in_ranges_from_the_fermi_level": {"−1.5 to 0 eV": 1.28, "−0.3 to 0 eV": 1.06, "0 to 0.3 eV": 0.92, "0 to 1.5 eV": 0.89}, "shares_at_the_fermi_level_percent": {"Ti 3d": 67, "Nb 4d": 16, "the rest": 17}, "states_at_the_fermi_level_per_eV_per_atom_of_its_element": {"Ti 3d": 1.02, "Nb 4d": 0.73, "Zn 3d": 0.016}}, "ground_state": {"method": "r²SCAN", "program": "our DFT code", "energy_above_hull_meV_per_atom": 49, "magnetic_order": "antiferromagnetic"}, "notes_on_the_results": {"notes": ["Within 1.5 eV of the Fermi level the density of states, per eV and atom and averaged over about 0.1 eV, is highest (1.69) at −0.80 eV. It stays above half of that from −1.28 to +0.38 eV. Within 1.5 eV of the Fermi level it is lowest (0.72) at −1.40 eV."]}, "run_times": {"this_property": ["Our DFT code, r²SCAN single point with density of states (20 atoms, 9×9×9 k-mesh, 16×16×16 k-mesh for the density of states, spin-polarised): 7.5 min on 16 vCPUs (AMD EPYC)."]}}